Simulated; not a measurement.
{"formula": "BeAl6O10", "space_group": "P2_1/c", "property": "relaxed structure and ground state", "method": {"name": "PBE", "program": "dft", "in_general": "The crystal is relaxed with density functional theory in a plane-wave PAW code, using PBE, a GGA functional, with spin. DFT starts from a learned potential's guess (PET-MAD or PET-OMat) where that lies near the starting structure, and from the starting structure too where the guess goes far. A few collinear magnetic orders are tried wherever a moment survives, and the relaxation keeps the starting symmetry unless such an order lowers it. All this is at 0 K, for perfectly ordered crystals, without zero-point energy, spin–orbit coupling, a Hubbard U or long-range dispersion forces."}, "structure": {"cell": {"a": 9.012, "b": 13.965, "c": 9.65, "beta": 90.02}, "sites": [["Be", "4e", 0.1563, 0.1445, 0.1255], ["Be", "4e", 0.3437, 0.6456, 0.3723], ["Al", "4e", 0.0589, 0.1497, 0.4585], ["Al", "4e", 0.1225, 0.6405, 0.5451], ["Al", "4e", 0.1289, 0.5414, 0.2796], ["Al", "4e", 0.1296, 0.7484, 0.2947], ["Al", "4e", 0.1404, 0.5419, 0.8073], ["Al", "4e", 0.1455, 0.1556, 0.7899], ["Al", "4e", 0.3536, 0.6552, 0.0387], ["Al", "4e", 0.3653, 0.0395, 0.0299], ["Al", "4e", 0.3657, 0.0426, 0.5584], ["Al", "4e", 0.3705, 0.2482, 0.0459], ["Al", "4e", 0.3771, 0.1405, 0.2949], ["Al", "4e", 0.4432, 0.649, 0.705], ["O", "4e", 0.0004, 0.0592, 0.8512], ["O", "4e", 0.0044, 0.7431, 0.6316], ["O", "4e", 0.0084, 0.0501, 0.3623], ["O", "4e", 0.0089, 0.6556, 0.8697], ["O", "4e", 0.0188, 0.6464, 0.3769], ["O", "4e", 0.2415, 0.6488, 0.7109], ["O", "4e", 0.2446, 0.0556, 0.7095], ["O", "4e", 0.2452, 0.1498, 0.9709], ["O", "4e", 0.2442, 0.2377, 0.2055], ["O", "4e", 0.2485, 0.556, 0.4468], ["O", "4e", 0.249, 0.0539, 0.1994], ["O", "4e", 0.2531, 0.6511, 0.2187], ["O", "4e", 0.2552, 0.7383, 0.4543], ["O", "4e", 0.2589, 0.552, 0.9608], ["O", "4e", 0.2604, 0.15, 0.4609], ["O", "4e", 0.4811, 0.1487, 0.1288], ["O", "4e", 0.4918, 0.1533, 0.621], ["O", "4e", 0.4932, 0.5499, 0.6078], ["O", "4e", 0.4958, 0.2432, 0.3835], ["O", "4e", 0.4973, 0.5595, 0.1044]], "relaxed_in": "PBE", "starting_structure": "a measured one from the Crystallography Open Database", "before_relaxation": {"space_group": "P2_1/c", "cell": {"a": 8.924, "b": 13.812, "c": 9.548, "beta": 90.03}, "sites": [["Be", "4e", 0.1557, 0.1441, 0.1254], ["Be", "4e", 0.3444, 0.645, 0.3722], ["Al", "4e", 0.0586, 0.1494, 0.4588], ["Al", "4e", 0.1229, 0.6407, 0.5451], ["Al", "4e", 0.1289, 0.5412, 0.2797], ["Al", "4e", 0.1301, 0.7484, 0.2944], ["Al", "4e", 0.1405, 0.542, 0.8074], ["Al", "4e", 0.1456, 0.1559, 0.7904], ["Al", "4e", 0.3535, 0.6554, 0.0389], ["Al", "4e", 0.3653, 0.0397, 0.0301], ["Al", "4e", 0.3657, 0.0426, 0.5586], ["Al", "4e", 0.3702, 0.2484, 0.0456], ["Al", "4e", 0.3768, 0.1405, 0.2951], ["Al", "4e", 0.4433, 0.6489, 0.7055], ["O", "4e", 0.0005, 0.059, 0.852], ["O", "4e", 0.0046, 0.7432, 0.6312], ["O", "4e", 0.008, 0.0497, 0.3624], ["O", "4e", 0.0087, 0.6556, 0.8692], ["O", "4e", 0.02, 0.6464, 0.3767], ["O", "4e", 0.2416, 0.6487, 0.7108], ["O", "4e", 0.245, 0.0557, 0.7097], ["O", "4e", 0.2454, 0.1501, 0.9704], ["O", "4e", 0.2447, 0.2379, 0.206], ["O", "4e", 0.2482, 0.5555, 0.4472], ["O", "4e", 0.2492, 0.0535, 0.1999], ["O", "4e", 0.2531, 0.651, 0.2179], ["O", "4e", 0.2548, 0.7387, 0.4546], ["O", "4e", 0.259, 0.552, 0.961], ["O", "4e", 0.2604, 0.1498, 0.461], ["O", "4e", 0.4797, 0.1485, 0.1285], ["O", "4e", 0.4919, 0.1533, 0.6204], ["O", "4e", 0.4936, 0.5497, 0.608], ["O", "4e", 0.4957, 0.2431, 0.3832], ["O", "4e", 0.4972, 0.5592, 0.1052]]}}, "values": {"volume_Å3_per_atom": 8.93, "density_g_per_cm3": 3.62, "formation_energy_eV_per_atom": -2.957, "band_gap_eV": 5.21, "least_direct_gap_eV": 5.21, "magnetic_order": "none"}, "measured": ["The calculation began from the structure of COD 1531069 (Alimpiev et al., Journal of Crystal Growth, 2002)."], "notes_on_the_results": {"notes": ["Relaxed BeAl₆O₁₀: space group P2_1/c, 136 atoms in the primitive cell, 8.93 Å³ per atom, 3.62 g/cm³", "Neighbours: Be1 and Be2 have 4 O at 1.58 to 1.71 Å [BeO₄ tetrahedron, angles 97 to 122°]. Al1 and Al12 have 4 O at 1.73 to 1.82 Å [AlO₄ tetrahedron, angles 106 to 117°]. Al2, Al3, Al4, Al8, Al10 and Al11 have 6 O at 1.84 to 2.08 Å [AlO₆ octahedron, uneven bonds, angles 79 to 104°]. Al5, Al6, Al7 and Al9 have 6 O at 1.83 to 2.08 Å [AlO₆ octahedron, uneven bonds, angles 77 to 105°]. O1, O2, O4, O17, O19 and O20 have 4 Al at 1.77 to 2.08 Å. O3 and O18 have 3 Al at 1.73 to 1.86 Å. O5, O8, O9, O10, O11, O12, O13 and O16 have 1 Be at 1.58 to 1.71 Å and 3 Al at 1.86 to 2.08 Å. O6 and O15 have 4 Al at 1.82 to 2.01 Å. O7 and O14 have 3 Al at 1.83 to 1.89 Å. The shortest Be–Al distance is 2.52 Å and Al–Al 2.73 Å.", "Formation energy: −2.957 eV per atom, from hcp Be (space group P6_3/mmc), fcc Al (space group Fm-3m) and O₂ molecules.", "Magnetism: no moments survive from a start with parallel spins.", "Band gap (PBE): 5.21 eV, direct, at Γ. The valence bands are as high at a point near k = (0.19, 0, 0.35), to within 0.01 eV. Here k is in the reciprocal axes of the conventional cell."]}, "run_times": {"this_calculation": ["The learned potential PET-MAD, first guess at the structure, which DFT may not use (136 atoms): 37 s on 4 vCPUs (AMD EPYC).", "PBE single point, 2 runs (136 atoms): 46 s (8 k-points, spin-polarised) and 75 s (36 k-points) on 16 vCPUs (Intel Xeon).", "PBE relaxation (136 atoms, 8 k-points, 6 steps): 36 s on 16 vCPUs (Intel Xeon).", "PBE single point with band energies, 2 runs (136 atoms, 8 k-points): 42 s (bands at 21 k-points) and 65 s (bands at 35 k-points) on 16 vCPUs (Intel Xeon).", "Together these used 73 vCPU-minutes."]}}